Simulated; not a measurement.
{"material": "AlN with Gd on 33.3% of the cation sites, as a (0001) film at +2% biaxial strain", "series": ["AlN with 16 X on cation sites, in a cell of 48 formula units, as a film at +2% strain: the element X changes", "AlN with n Gd on cation sites, in a cell of 48 formula units, as a film at +2% strain: the number n changes", "AlN with 16 Gd on cation sites, in a cell of 48 formula units, as a film: the strain changes"], "method": "Plane-wave PAW DFT in our DFT code, with static nuclei, in a neutral periodic cell of 48 formula units, Al32Gd16N48. Structures were searched with the learned potential PET-MAD, which also proposed the steps, and relaxed on r²SCAN+rVV10's forces at the k-point (¼, ¼, ¼). Values in r²SCAN, PBEsol and LDA are each relaxed again in that functional, on its own lattice, and HSE06's are single points on the r²SCAN+rVV10 structures. Energies, gaps and charges are taken on four k-points that include Γ, after a search for lower electronic states, which also tries spin in the main method, and in the others if the gap is narrow. A gap is between the last filled and the first empty level there, a defect's included. The smooth cutoff is centred at 570 eV, or 510 eV in HSE06. The film is a bulk cell with no surfaces, whose plane is held at this strain from the same composition's stress-free wurtzite phase (positive is tensile). Its height is free. The cations are in one fixed quasi-random arrangement. The 4f shell of Gd is held in the core. Coordinations are Hoppe's effective ones, with their weighted bond lengths. The dopants' and vacancies' sites aren't searched again in the reversed state, so it can differ in energy. Uniform reversal is a climbing elastic band on which the columns of atoms along c are held in step. The atoms are otherwise free. A barrier is its top over the starting state. That top wasn't tested for a second unstable direction, so a lower way may lie beside it. The polarisation is half the charge that a reversal moves along c, by Berry phases. Those phases, and the images' and the reversed state's energies, are at (¼, ¼, ¼). The steepest slope is the field along c at which the band's own path would run downhill throughout. Nothing is relaxed in a field, so it only estimates the intrinsic coercive field. Real films switch by nuclei and moving walls, at lower fields. The free path holds no atoms, and its barrier depends on the cell's size. It was searched with PET-MAD, on which its way between the saddles rests. The other methods have only the saddle that is highest in the main one.", "known_errors": ["The checks against measurements give mean differences, for r²SCAN+rVV10 unless another method is named. Our marks were set beforehand. A value's is in brackets, and changes between compositions or stresses have to be within 50% of their size, with 80% going the right way.", "The polarisation, against the remanent one of AlScN, AlBN, AlYN, AlGdN, GaScN and ZnMgO films: 7% off on 15 values (mark 10%); the changes are 37% off; 6 of 6 go the right way. This met our marks.", "The steepest slope of a uniform reversal's energy against its polarisation, in stress-free cells, against alloy films' coercive fields: 4.0 times as large on 9 values (mark 50%). This missed our marks. In clamped AlScN it's 6 times. Films switch by nuclei and moving walls.", "That slope's relative changes, against those of coercive fields: the changes are 39% off; 12 of 14 go the right way. This met our marks.", "Barriers have no measured values. Other dopants weren't checked, nor the effects of vacancies.", "VASP's r²SCAN+rVV10 differs by 1% on 6 barriers (of 228 meV per formula unit on average).", "In undoped crystals, on 24 barriers (of 409 meV per formula unit on average), the differences from the RPA are 3% for r²SCAN+rVV10, 4% for r²SCAN, 8% for PBEsol, 4% for LDA and 2% for HSE06.", "The free path is searched twice, the second time harder, and the lower sound one is kept. ", "Our DFT code warns that the Berry phases' mesh is coarse, but 2×2×4 k-points changed 7 polarisations by 0.2% at most.", "Another quasi-random arrangement of the dopants changed 12 uniform barriers by 4% on average, and 19 meV per formula unit at most."], "starting_state": {"r²SCAN+rVV10": {"a_A": 3.417, "c_A": 5.134, "c_over_a": 1.502, "mean_u": 0.3986, "least_and_most_buckling_of_a_column_A": [0.18, 0.71], "volume_per_cation_site_A3": 25.95, "by_element": {"Al": {"coordination": 3.9, "bond_A": 1.938, "bader_charge_e": 2.48}, "Gd": {"coordination": 4.1, "bond_A": 2.279, "bader_charge_e": 1.87}, "N": {"coordination": 3.3, "bond_A": 1.983, "bader_charge_e": -2.27}}, "mean_stress_in_the_plane_GPa": 4.9}, "gap_eV": {"r²SCAN+rVV10": 2.77, "HSE06": 3.52}}, "uniform_reversal": {"by the layered hexagonal structure": {"motion": "Each buckled layer flattens, and buckles the other way.", "barrier_meV_per_formula_unit": {"r²SCAN+rVV10": 279.2, "r²SCAN": 278.4, "PBEsol": 244.0, "LDA": 251.9, "HSE06": 277.3}, "polarisation_uC_per_cm2": {"r²SCAN+rVV10": 97.7, "r²SCAN": 97.8, "PBEsol": 95.9, "LDA": 97.2}, "steepest_slope_as_a_field_there_and_back_MV_per_cm": {"r²SCAN+rVV10": [26.8, 27.2], "r²SCAN": [26.9, 27.7], "PBEsol": [23.4, 23.8], "LDA": [24.3, 24.7]}, "reversed_state's_energy_meV_per_formula_unit": {"r²SCAN+rVV10": 1.3, "r²SCAN": 1.3, "PBEsol": 1.4, "LDA": 1.4}, "r²SCAN+rVV10": {"anions'_mean_travel_against_the_cations_A": 1.042, "effective_charge_of_an_anion_over_that_travel_e": -3.04, "images": {"charge_switched_uC_per_cm2": [0.0, 4.5, 14.3, 31.1, 51.7, 74.7, 99.0, 123.2, 145.8, 166.0, 181.8, 191.3, 195.5], "energy_meV_per_formula_unit": [0.0, 9.4, 45.2, 116.3, 197.6, 257.5, 278.8, 257.3, 197.2, 116.2, 47.3, 10.6, 1.3], "largest_force_left_eV_per_A": 0.04}}, "top": {"r²SCAN+rVV10": {"a_A": 3.417, "c_A": 4.896, "c_over_a": 1.433, "mean_u": 0.5016, "least_and_most_buckling_of_a_column_A": [-0.04, 0.05], "volume_per_cation_site_A3": 24.75, "by_element": {"Al": {"coordination": 3.6, "bond_A": 1.891, "bader_charge_e": 2.48}, "Gd": {"coordination": 4.3, "bond_A": 2.249, "bader_charge_e": 1.85}, "N": {"coordination": 3.0, "bond_A": 1.93, "bader_charge_e": -2.27}}, "mean_stress_in_the_plane_GPa": -9.5}, "gap_eV": {"r²SCAN+rVV10": 1.71, "HSE06": 2.44}}}}, "lowest_free_path_found": {"search": "PET-MAD relaxed 10 paths, towards 1 reversed state. The one that was kept, by its r²SCAN+rVV10 top, began as the route by the layered hexagonal structure, taken by single columns. It has 15 high summits in PET-MAD, of which r²SCAN+rVV10 refined 2.", "barrier_meV_per_formula_unit": {"r²SCAN+rVV10": 31.2, "r²SCAN": 26.2, "PBEsol": 33.5, "LDA": 36.7, "HSE06": 23.0}, "PET-MAD": {"deepest_well_on_the_way_under_both_polar_states_meV_per_formula_unit": 10}, "r²SCAN+rVV10": {"barrier_eV_per_cell": 1.5, "barrier_over_the_lowest_uniform_one": 0.11, "columns_at_the_top": {"under a fifth of the way": 7, "on their way": 1, "over four fifths of the way": 16}}, "top": {"r²SCAN+rVV10": {"a_A": 3.417, "c_A": 5.248, "c_over_a": 1.536, "mean_u": 0.5404, "least_and_most_buckling_of_a_column_A": [-0.77, 0.72], "volume_per_cation_site_A3": 26.53, "by_element": {"Al": {"coordination": 3.9, "bond_A": 1.927, "bader_charge_e": 2.48}, "Gd": {"coordination": 4.2, "bond_A": 2.294, "bader_charge_e": 1.89}, "N": {"coordination": 3.2, "bond_A": 1.973, "bader_charge_e": -2.28}}, "mean_stress_in_the_plane_GPa": 5.2}, "gap_eV": {"r²SCAN+rVV10": 2.68, "HSE06": 3.34}}}, "changes": {"from": "AlN with Gd on 33.3% of the cation sites, as a (0001) film at 0% biaxial strain", "the barrier to uniform reversal by the layered hexagonal structure, in meV per formula unit": {"r²SCAN+rVV10": -95.2, "r²SCAN": -90.1, "PBEsol": -97.6, "LDA": -103.2, "HSE06": -91.1, "methods_agree_on_the_sign": "yes"}, "the barrier on the lowest free path found, in meV per formula unit": {"r²SCAN+rVV10": 5.6, "r²SCAN": 4.8, "PBEsol": 6.6, "LDA": 7.0, "HSE06": 4.6, "methods_agree_on_the_sign": "yes"}, "the polarisation that reverses by the layered hexagonal structure, in μC/cm²": {"r²SCAN+rVV10": -10.7, "r²SCAN": -10.4, "PBEsol": -11.2, "LDA": -11.6, "methods_agree_on_the_sign": "yes"}}, "r²SCAN+rVV10_structure_at_the_top_by_the_layered_hexagonal_structure": {"cell_A": [[10.25, 0.0, 0.0], [0.0, 11.836, 0.0], [0.0, 0.0, 9.791]], "fractional_positions": {"Al": "0.0005 0.0354 0.9914; 0.1601 0.2535 0.9704; 0.9939 0.1616 0.2697; 0.9930 0.0054 0.4607; 0.1563 0.2496 0.4782; 0.9887 0.1685 0.6820; 0.1483 0.4111 0.7039; 0.9931 0.6862 0.2209; 0.1461 0.9316 0.2323; 0.9862 0.5013 0.4828; 0.9839 0.6713 0.7119; 0.1524 0.9269 0.7194; 0.3310 0.1667 0.2346; 0.5058 0.4008 0.2476; 0.5064 0.2440 0.4757; 0.3390 0.4910 0.9716; 0.5068 0.7267 0.9352; 0.5133 0.9253 0.2274; 0.5149 0.7456 0.5066; 0.5137 0.9020 0.7212; 0.8396 0.2530 0.9698; 0.6699 0.1551 0.2678; 0.6739 0.9912 0.4960; 0.8292 0.2480 0.4785; 0.6781 0.1602 0.6945; 0.8385 0.4118 0.6996; 0.6635 0.4957 0.9700; 0.8337 0.9270 0.2505; 0.6777 0.4979 0.4800; 0.8274 0.7525 0.4885; 0.6825 0.6635 0.7077; 0.8461 0.9245 0.6976", "Gd": "0.1574 0.4073 0.2269; 0.9967 0.4952 0.9539; 0.1602 0.7694 0.9710; 0.1504 0.7560 0.4678; 0.3417 0.9945 0.9835; 0.5101 0.2509 0.9962; 0.3469 0.9990 0.4719; 0.3221 0.1684 0.7261; 0.5168 0.4126 0.7220; 0.3395 0.6689 0.2170; 0.3366 0.4857 0.4740; 0.3202 0.6655 0.7235; 0.6763 0.0029 0.9614; 0.8310 0.4082 0.2323; 0.8213 0.7667 0.9587; 0.6696 0.6703 0.2329", "N": "0.9847 0.0089 0.2490; 0.1617 0.2198 0.2553; 0.9931 0.1652 0.4770; 0.1337 0.4098 0.4676; 0.0024 0.0111 0.7052; 0.1328 0.2583 0.6972; 0.9999 0.1904 0.9770; 0.1879 0.4058 0.9704; 0.9938 0.5354 0.2255; 0.1461 0.7679 0.2215; 0.9694 0.6559 0.5055; 0.1501 0.9376 0.4363; 0.9958 0.4978 0.7148; 0.1332 0.7722 0.7168; 0.9929 0.6726 0.9324; 0.1435 0.9505 0.0175; 0.3569 0.0078 0.2300; 0.5040 0.2394 0.2448; 0.3334 0.1923 0.4830; 0.5311 0.3988 0.4835; 0.3271 0.9722 0.7249; 0.5246 0.2288 0.7272; 0.3108 0.1768 0.9785; 0.5033 0.4324 0.9757; 0.3524 0.4774 0.2327; 0.5024 0.7777 0.2269; 0.3525 0.6767 0.4767; 0.5305 0.9004 0.5169; 0.3096 0.4785 0.7146; 0.5228 0.7362 0.7170; 0.3453 0.6504 0.9671; 0.5105 0.8791 0.9345; 0.6697 0.9980 0.2458; 0.8300 0.2246 0.2642; 0.6623 0.1540 0.4772; 0.8355 0.4127 0.4751; 0.6828 0.0012 0.7130; 0.8296 0.2497 0.6856; 0.6969 0.1765 0.9862; 0.8070 0.4044 0.9595; 0.6482 0.4865 0.2521; 0.8502 0.7741 0.2379; 0.6718 0.6648 0.4778; 0.8382 0.9169 0.4849; 0.7002 0.5105 0.6978; 0.8268 0.7623 0.7117; 0.6548 0.6463 0.9648; 0.8674 0.9435 0.9660"}}, "run_times": ["one route's r²SCAN+rVV10 relaxations and elastic bands in our DFT code, with starts and steps from PET-MAD (96 atoms): 2,412 s on 8 vCPUs (Intel Xeon).", "a search for paths with PET-MAD, and its r²SCAN+rVV10 saddles in our DFT code, 2 runs (96 atoms): 2,000 to 5,183 s each on 16 vCPUs (Intel Xeon).", "r²SCAN+rVV10 single points in our DFT code, with a search for lower electronic states and Bader charges (96 atoms): 619 s on 8 vCPUs (Intel Xeon).", "the phases, bands and saddle relaxed again in r²SCAN, in our DFT code, with steps from PET-MAD (96 atoms): 821 s on 8 vCPUs (Intel Xeon).", "r²SCAN single points in our DFT code, with a search for lower electronic states (96 atoms): 215 s on 8 vCPUs (Intel Xeon).", "the phases, bands and saddle relaxed again in PBEsol, in our DFT code, with steps from PET-MAD (96 atoms): 453 s on 8 vCPUs (AMD EPYC).", "PBEsol single points in our DFT code, with a search for lower electronic states (96 atoms): 166 s on 8 vCPUs (Intel Xeon).", "the phases, bands and saddle relaxed again in LDA, in our DFT code, with steps from PET-MAD (96 atoms): 730 s on 8 vCPUs (Intel Xeon).", "LDA single points in our DFT code, with a search for lower electronic states (96 atoms): 199 s on 8 vCPUs (Intel Xeon).", "HSE06 single points in our DFT code, with a search for lower electronic states (96 atoms): 1,205 s on 16 vCPUs (Intel Xeon).", "r²SCAN+rVV10 single points in our DFT code, with a search for lower electronic states and Berry phases (96 atoms): 453 s on 8 vCPUs (Intel Xeon).", "r²SCAN single points in our DFT code, with a search for lower electronic states and Berry phases (96 atoms): 443 s on 8 vCPUs (Intel Xeon).", "PBEsol single points in our DFT code, with a search for lower electronic states and Berry phases (96 atoms): 295 s on 8 vCPUs (Intel Xeon).", "LDA single points in our DFT code, with a search for lower electronic states and Berry phases (96 atoms): 424 s on 8 vCPUs (Intel Xeon)."]}